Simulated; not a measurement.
{"formula": "Ni4PdCu3", "space_group": "P2/c", "property": "orbital make-up of the electronic states", "method": {"name": "r²SCAN, with Löwdin's projections of the states", "program": "our DFT code", "known_error": "In our tests on 61 crystals, our DFT code and VASP agreed within 0.05 eV on a centre and 1 point on a share nine times in ten, but another choice of orbitals often changes a share by 10 to 60% of itself, and typically moves a centre by 0.1 eV, or by 0.3 for an early metal's d and 0.7 for a metal's p."}, "notes": ["Our DFT code projects the states on free atoms' orbitals, made orthogonal by Löwdin's method, and our own script averages over energy, so counts and shares are approximate.", "A shell's centre is the mean energy of the middle 80% of its filled states, over all its element's atoms, and its marks are the means around their 10% and 90% points. Its count includes its share of the bonds, so a formally empty shell has one too.", "Energies are from the Fermi level, and states are counted down to −12 eV. A shell may have gaps between its marks, so its centre is a mean and needn't be a level. Weight in a distant band can pull a mark far out, and the centre too.", "Densities of states are of both spins, and are converged to about 5%, except beside narrow peaks and in dips. Those at the Fermi level are averaged over about 0.1 eV, so beside a steep edge they take in its tail.", "The rest of the states lies in shells that aren't named, such as most elements' outer s, or in no orbital, as between the atoms. Most metals' empty p shells aren't projected on, so their neighbours' counts and shares take in part of that weight.", "The remaining notes are on the crystal's structure and ground state.", "r²SCAN can give a metal moments that are too large, or that the real one lacks, and can choose the wrong order."], "caution": "The crystal's structure or ground state is in some doubt; see the notes after the results.", "values": {"filled_shells": {"Ni 3d": {"electrons_per_atom": 8.8, "centre_eV": -1.99, "lower_mark_eV": -4.1, "upper_mark_eV": -0.6}, "Pd 4d": {"electrons_per_atom": 9.4, "centre_eV": -3.47, "lower_mark_eV": -5.3, "upper_mark_eV": -1.0}, "Cu 3d": {"electrons_per_atom": 9.8, "centre_eV": -2.86, "lower_mark_eV": -4.5, "upper_mark_eV": -1.3}}, "states_at_the_fermi_level_per_eV_per_atom": 0.88, "mean_states_per_eV_per_atom_in_ranges_from_the_fermi_level": {"−1.5 to 0 eV": 1.69, "−0.3 to 0 eV": 0.86, "0 to 0.3 eV": 0.89, "0 to 1.5 eV": 0.47}, "shares_at_the_fermi_level_percent": {"Ni 3d": 74, "Cu 3d": 8, "Pd 4d": 6, "the rest": 13}, "states_at_the_fermi_level_per_eV_per_atom_of_its_element": {"Ni 3d": 1.29, "Pd 4d": 0.4, "Cu 3d": 0.18}}, "structure": {"cell": {"a": 4.348, "b": 5.132, "c": 8.385, "beta": 100.87}, "sites": [["Ni", "2e", 0, 0.1179, 0.25], ["Ni", "2f", 0.5, 0.8901, 0.25], ["Ni", "4g", 0.2498, 0.1146, 0.0016], ["Pd", "2e", 0, 0.6264, 0.25], ["Cu", "2f", 0.5, 0.366, 0.25], ["Cu", "4g", 0.2589, 0.3701, 0.5009]], "relaxed_in": "r²SCAN", "starting_structure": "a calculated one from the Alexandria database"}, "ground_state": {"method": "r²SCAN", "program": "our DFT code", "energy_above_hull_meV_per_atom": 89, "magnetic_order": "ferromagnetic", "kind_of_order_is_decided_in_this_method": false}, "notes_on_the_results": {"notes": ["Within 1.5 eV of the Fermi level the density of states, per eV and atom and averaged over about 0.1 eV, is highest (2.81) at −1.05 eV. Within 1.5 eV of the Fermi level it is lowest (0.27) at +1.45 eV.", "The remaining notes are on the crystal's structure and ground state.", "The magnetic order is undecided, since the lowest states are too close to rank with confidence."]}, "run_times": {"this_property": ["Our DFT code, r²SCAN single point with density of states (16 atoms, 280 k-points, 1,560-point k-mesh for the density of states, spin-polarised): 6.8 min on 16 vCPUs (Intel Xeon)."]}}